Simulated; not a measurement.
{"subject": "Diffusion of one Mo adatom on bare TaC(100)", "series": ["Adatoms on bare TaC(100), in which the adatom changes", "Mo adatoms on bare faces of compounds and semiconductors, in which the substrate changes"], "substrate": "The cell has Ta₃₆C₃₆ and one adatom, in 9.45 × 9.45 Å at 90°, and is 22.2 Å high. The slab was cut from the bulk crystal, with 4 atomic layers. The lowest 2 are held at the bulk's places. Its lattice constants are r²SCAN+rVV10's. The clean slab was relaxed in each semilocal method, also from one random shake, which found nothing lower by over 0.02 eV.", "method": {"r²SCAN+rVV10": "Plane-wave PAW in the DFT code, with a cutoff of 450 eV (the middle of a smooth one), 4 × 4 k-points shifted off Γ, Gaussian smearing of 0.15 eV extrapolated to zero, and a dipole correction. Spin is collinear, with a free moment. Each site and saddle is converged to 0.03 eV/Å on DFT's own forces, and each saddle's DFT curvature along its path is negative or nearly zero, unless a doubt says otherwise. Forces had an SCF tolerance of 1e-6 eV an atom, which is looser than the default. Each energy had the default, and the program's search for lower electronic states.", "rev-vdW-DF2": "Converged in the same way in the same cell, with a cutoff of 420 eV. Its points began at r²SCAN+rVV10's, and it had no search of its own for other sites or paths.", "RPBE": "Converged in the same way in the same cell, with a cutoff of 420 eV. Its points began at r²SCAN+rVV10's, and it had no search of its own for other sites or paths.", "search": "The learned potential PET-MAD-S v1.6.0, corrected to this case's 14 r²SCAN+rVV10 points, proposed the structures. From 6 unlike places it found 2 sites and traced 2 paths between sites. Exchange with the surface's atoms isn't covered. Every energy here is DFT's, but which sites a saddle joins, and the stability of each point in other directions, rest on that corrected potential.", "left_out": "The energies have no zero-point or thermal part, and no spin–orbit coupling. The cell is neutral, and the surface has no defects but those named."}, "known_errors": ["Against 87 measured barriers on flat faces, mostly of metals, r²SCAN+rVV10's median error is 26% (0.08 eV), more often too high than too low, which misses our mark of 20%. Between cases that share an adatom or a substrate and differ by over 0.1 eV, it has the right order in 169 of 186 pairs, with a mean error of 47% of the mean difference. The measurements have errors too, and those of different laboratories sometimes differ severalfold. Only 9 of them aren't on metals (Ge(001), Si(001), TiO2(110), graphene), and there the median error is 31% (0.09 eV), or 26% in PBEsol.", "Against 26 measured adsorption energies of metal atoms, nearly all on metals, r²SCAN+rVV10's median error is 26% (0.53 eV; always guessing the measured median gives 15%), and it binds too strongly in 21. That misses our mark of 10%.", "A harder search from other starts, begun on another potential, was made for 19 random cases of this sort (4 slower ones, on the less symmetric faces above all, had not ended, and may do worse). It changed 1 of 18 barriers by over 0.03 eV (+0.12 eV), and 3 more had a value in only one of the searches. Rearranged structures are only met by chance, and it met one over 0.1 eV below the usual search's lowest in 4 of those cases. In one its lowest site was 0.1 eV (3%) lower.", "Thicker or wider slabs of this sort weren't tried with an adatom."], "meanings": "An adsorption energy is from the clean slab and the free atom, and is negative where the atom binds. A barrier for hopping is the highest saddle on the lowest route that was found from the adatom's lowest site to a copy of it, less that site's energy. A structure counts as rearranged, and not as a site, if an atom of the slab has left its place, or if the adatom lies over 2 Å below where it would touch the slab from above (by covalent radii).", "energies_eV": {"barrier for hopping, in the easiest direction": {"r²SCAN+rVV10": 0.286, "rev-vdW-DF2": 0.165, "RPBE": 0.242}, "adsorption energy": {"r²SCAN+rVV10": -2.941, "rev-vdW-DF2": -3.747, "RPBE": -2.761}}, "agreement_between_methods": ["The barrier for hopping spans 0.121 eV among these 3 methods, or 52% of their mean size.", "The adsorption energy spans 0.986 eV among these 3 methods, or 31% of their mean size.", "They agree on the sign of each energy that more than one of them gives."], "rates_per_second": {"about": "At 25, 100, 250 and 400 °C, for crossing one copy of that saddle from the site that its barrier counts from, by transition-state theory with no tunnelling or recrossing. Every method takes r²SCAN+rVV10's prefactors, which treat the adatom alone, on a held slab, as a quantum harmonic oscillator. The prefactors haven't been checked against measurements, and an error of 0.1 eV in a barrier changes a rate 49-fold at 25 °C and 5.6-fold at 400 °C.", "hopping, in the easiest direction": {"prefactor": "1.4e12, 1.4e12, 1.4e12, 1.4e12 (from vibrations of 2.1, 2.1 and 8.1 THz at the site, and 4.0 and 6.2 THz across the saddle)", "note": "The barrier is under 3 kT from 400 °C in rev-vdW-DF2. The motion is then no longer by separate hops, and the rate is only a scale.", "r²SCAN+rVV10": "2.1e7, 1.9e8, 2.5e9, 1.0e10", "rev-vdW-DF2": "2.3e9, 8.4e9, 3.6e10, 8.2e10", "RPBE": "1.2e8, 7.7e8, 6.6e9, 2.2e10", "fastest_over_slowest": "1.1e2, 43, 15, 8.1"}}, "routes_in_r²SCAN+rVV10": {"barrier for hopping, in the easiest direction": "Routes of this height span the whole plane. On the corrected potential one of them has 2 moves, of 1.6 and 1.6 Å, and advances by (0.0, 3.2) Å."}, "sites_and_saddles_in_r²SCAN+rVV10": {"lowest site": {"nearest_neighbours_A": "1 C at 1.89, 4 Ta at 2.95", "height_over_the_clean_slab's_outermost_atom_A": 1.77, "most_displaced_atom_of_the_slab": "Ta, by 0.13 Å", "adatom's_Bader_charge_e": 0.07, "adatom's_Hirshfeld_moment_muB": 1.25, "cell's_moment_muB": 0.82, "change_in_the_work_function_eV": -0.41, "atoms_around_the_adatom_A": "Mo 0.00 0.00 0.00; C 0.00 0.00 -1.89; Ta -1.61 -1.61 -1.87; Ta 1.61 -1.61 -1.87; Ta -1.61 1.61 -1.87; Ta 1.61 1.61 -1.87; C 0.00 -3.17 -1.78; C -3.17 0.00 -1.78; C 3.17 0.00 -1.78; C 0.00 3.17 -1.78; Ta 0.00 0.00 -3.96"}, "saddle of the hop": {"energy_over_the_lowest_site_eV": 0.286, "nearest_neighbours_A": "1 C at 1.99, 2 Ta at 2.58", "height_over_the_clean_slab's_outermost_atom_A": 1.74, "most_displaced_atom_of_the_slab": "Ta, by 0.13 Å", "adatom's_Bader_charge_e": 0.22, "adatom's_Hirshfeld_moment_muB": 1.51, "cell's_moment_muB": 1.0, "change_in_the_work_function_eV": -0.23, "adatom's_rough_share_of_the_motion_along_the_path": 0.87, "atoms_around_the_adatom_A": "Mo 0.00 0.00 0.00; C -1.02 0.00 -1.71; Ta 0.55 -1.70 -1.86; Ta 0.55 1.70 -1.86; C 2.08 0.00 -1.65; Ta -2.66 -1.61 -1.88; Ta -2.66 1.61 -1.88; C -1.05 -3.17 -1.74; C -1.05 3.17 -1.74; Ta -1.01 0.00 -3.93; C 2.12 -3.18 -1.75; C 2.12 3.18 -1.75"}, "other site 1": {"energy_over_the_lowest_site_eV": 0.194, "nearest_neighbours_A": "2 C at 2.15, 2 Ta at 2.51", "height_over_the_clean_slab's_outermost_atom_A": 1.66, "most_displaced_atom_of_the_slab": "Ta, by 0.16 Å", "adatom's_Bader_charge_e": 0.33, "adatom's_Hirshfeld_moment_muB": 1.01, "cell's_moment_muB": 0.58, "change_in_the_work_function_eV": -0.4, "atoms_around_the_adatom_A": "Mo 0.00 0.00 0.00; C 1.52 0.00 -1.53; C -1.52 0.00 -1.53; Ta 0.00 1.73 -1.81; Ta 0.00 -1.73 -1.81; C 1.59 -3.18 -1.68; C 1.59 3.18 -1.68; C -1.59 -3.18 -1.68; C -1.59 3.18 -1.68; Ta 3.17 -1.59 -1.82; Ta 3.17 1.59 -1.82; Ta -3.17 1.59 -1.82; Ta -3.17 -1.59 -1.82; Ta 1.53 0.00 -3.87; Ta -1.53 0.00 -3.88"}}, "clean_surface": {"work_function_eV": {"r²SCAN+rVV10": 3.59, "rev-vdW-DF2": 3.88, "RPBE": 3.41}, "top_layer's_d_band_centre_from_the_Fermi_level_eV": {"r²SCAN+rVV10": {"Ta": 0.7}}}, "free_atom": {"moment_muB": {"r²SCAN+rVV10": 6.0, "rev-vdW-DF2": 6.0, "RPBE": 6.0}}, "run_times": ["r²SCAN+rVV10 relaxation of a clean slab (72 atoms): 499 s on 16 vCPUs (AMD EPYC).", "search for sites and paths on the learned potential PET-MAD-S v1.6.0 (73 atoms): 86 s on 8 vCPUs (AMD EPYC).", "r²SCAN+rVV10 single points that steer the search in the DFT code, 3 runs (73 atoms): 245 to 490 s each on 16 vCPUs (AMD EPYC).", "search for sites and paths on the learned potential PET-MAD-S v1.6.0, corrected to the DFT points so far, 3 runs (73 atoms): 103 to 137 s each on 8 vCPUs (AMD EPYC, Intel Xeon).", "r²SCAN+rVV10 points that settle a minimum, and its search for lower states, in the DFT code, 2 runs (73 atoms): 862 to 1,017 s each on 16 vCPUs (AMD EPYC).", "r²SCAN+rVV10 points that settle a saddle, and its search for lower states, in the DFT code (73 atoms): 1,134 s on 16 vCPUs (AMD EPYC).", "r²SCAN+rVV10 single point of a clean slab, with the search for lower states, in the DFT code (72 atoms): 606 s on 16 vCPUs (Intel Xeon).", "r²SCAN+rVV10 states of a free atom in the DFT code (1 atoms): 25 s on 8 vCPUs (AMD EPYC).", "r²SCAN+rVV10 single points for the adatom's vibrations in the DFT code, 2 runs (73 atoms): 1,162 to 1,610 s each on 16 vCPUs (AMD EPYC).", "rev-vdW-DF2 relaxation of a clean slab, 2 runs (72 atoms): 44 to 298 s each on 16 vCPUs (AMD EPYC).", "rev-vdW-DF2 single point of a clean slab, with the search for lower states, in the DFT code (72 atoms): 289 s on 16 vCPUs (AMD EPYC).", "rev-vdW-DF2 states of a free atom in the DFT code (1 atoms): 18 s on 8 vCPUs (AMD EPYC).", "rev-vdW-DF2 points that settle a minimum, and its search for lower states, in the DFT code, 2 runs (73 atoms): 519 to 535 s each on 16 vCPUs (AMD EPYC).", "rev-vdW-DF2 points that settle a saddle, and its search for lower states, in the DFT code (73 atoms): 1,196 s on 16 vCPUs (AMD EPYC).", "RPBE relaxation of a clean slab, 2 runs (72 atoms): 25 to 300 s each on 16 vCPUs (AMD EPYC).", "RPBE single point of a clean slab, with the search for lower states, in the DFT code (72 atoms): 260 s on 16 vCPUs (AMD EPYC).", "RPBE states of a free atom in the DFT code (1 atoms): 9 s on 8 vCPUs (AMD EPYC).", "RPBE points that settle a minimum, and its search for lower states, in the DFT code, 2 runs (73 atoms): 425 to 890 s each on 16 vCPUs (AMD EPYC).", "RPBE points that settle a saddle, and its search for lower states, in the DFT code (73 atoms): 1,543 s on 16 vCPUs (AMD EPYC)."]}